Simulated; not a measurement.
{"formula": "Al2SiO5", "space_group": "P-1", "property": "infrared spectrum", "method": {"name": "r²SCAN, from the harmonic vibrations at Γ and the Born charges", "program": "dft", "known_error": "In our tests of r²SCAN on 200 measured infrared and Raman lines of 41 crystals, half of the frequencies were within 1.6% and nine in ten within 7%, soft ones worst, but no intensity was compared with a measurement."}, "notes": ["By symmetry, the optical modes are 48Ag, seen in Raman spectra alone; and 45Au, seen in infrared spectra alone.", "The lines are at their harmonic, transverse frequencies. Stability away from Γ wasn't calculated. Only some are described one by one, mostly the strongest. Intensities are areas, averaged over directions and for a mole of the formula as it's written. A relative one has the largest as 100, and is null where symmetry forbids the line. Only the main shares of the kinetic energy are given. A line with no motion named may still stretch bonds.", "The remaining notes are on the crystal's structure and ground state.", "The gap in r²SCAN is typically 20 to 30% too narrow, by our tests."], "caution": "Some of these results are doubtful; see the notes after them.", "values": {"infrared_active_lines": 45, "strongest_line_cm-1": 938, "its_intensity_km_per_mol": 556, "total_intensity_km_per_mol": 6524, "highest_polar_longitudinal_frequency_cm-1": 1095, "lines": [{"frequency_cm-1": 179, "symmetry": "Ag", "relative_intensity": null, "raman_active": true, "kinetic_energy": "O 50%, Al 32%, Si 18%"}, {"frequency_cm-1": 426, "symmetry": "Au", "relative_intensity": 67, "raman_active": false, "kinetic_energy": "O 57%, Al 37%", "motion": "stretches Al–O"}, {"frequency_cm-1": 446, "symmetry": "Au", "relative_intensity": 64, "raman_active": false, "kinetic_energy": "O 54%, Al 42%", "motion": "stretches Al–O"}, {"frequency_cm-1": 464, "symmetry": "Au", "relative_intensity": 85, "raman_active": false, "kinetic_energy": "O 60%, Al 33%", "motion": "stretches Al–O"}, {"frequency_cm-1": 497, "symmetry": "Au", "relative_intensity": 82, "raman_active": false, "kinetic_energy": "O 51%, Al 43%", "motion": "stretches Al–O"}, {"frequency_cm-1": 569, "symmetry": "Au", "relative_intensity": 56, "raman_active": false, "kinetic_energy": "O 75%, Al 20%", "motion": "stretches Al–O"}, {"frequency_cm-1": 587, "symmetry": "Au", "relative_intensity": 56, "raman_active": false, "kinetic_energy": "O 66%, Al 19%, Si 15%", "motion": "stretches Al–O"}, {"frequency_cm-1": 938, "symmetry": "Au", "relative_intensity": 100, "raman_active": false, "kinetic_energy": "O 64%, Si 35%", "motion": "stretches Si–O antisymmetrically"}, {"frequency_cm-1": 980, "symmetry": "Au", "relative_intensity": 84, "raman_active": false, "kinetic_energy": "O 68%, Si 31%", "motion": "stretches Si–O antisymmetrically"}, {"frequency_cm-1": 1021, "symmetry": "Au", "relative_intensity": 16, "raman_active": false, "kinetic_energy": "O 65%, Si 33%", "motion": "stretches Si–O antisymmetrically"}], "all_absorbing_lines_cm-1": [235, 246, 257, 278, 295, 308, 318, 329, 342, 355, 374, 382, 386, 388, 402, 426, 440, 446, 456, 464, 488, 497, 508, 521, 530, 540, 544, 564, 569, 587, 604, 627, 638, 658, 674, 689, 734, 878, 883, 908, 918, 938, 947, 980, 1021], "their_relative_intensities": [4, 1, 1, 3, 4, 9, 8, 10, 2, 3, 1, 23, 13, 25, 6, 67, 6, 64, 2, 85, 10, 82, 5, 10, 11, 48, 3, 55, 56, 56, 52, 33, 43, 8, 18, 12, 3, 54, 16, 18, 27, 100, 16, 84, 16]}, "structure": {"cell": {"a": 5.572, "b": 7.126, "c": 7.851, "alpha": 74, "beta": 89.97, "gamma": 78.88}, "sites": [["Al", "2i", 0.042, 0.3246, 0.296], ["Al", "2i", 0.1405, 0.9004, 0.3864], ["Al", "2i", 0.3357, 0.1115, 0.083], ["Al", "2i", 0.4504, 0.7028, 0.6988], ["Si", "2i", 0.2065, 0.7037, 0.065], ["Si", "2i", 0.3106, 0.2912, 0.6684], ["O", "2i", 0.0344, 0.2911, 0.0533], ["O", "2i", 0.0711, 0.2823, 0.5547], ["O", "2i", 0.1392, 0.8785, 0.6307], ["O", "2i", 0.1669, 0.8914, 0.1524], ["O", "2i", 0.2558, 0.4983, 0.2309], ["O", "2i", 0.2555, 0.501, 0.7249], ["O", "2i", 0.3192, 0.1224, 0.3151], ["O", "2i", 0.3711, 0.1094, 0.8532], ["O", "2i", 0.4353, 0.7167, 0.9354], ["O", "2i", 0.4549, 0.7249, 0.4546]], "relaxed_in": "r²SCAN", "starting_structure": "a measured one from the Crystallography Open Database"}, "ground_state": {"method": "r²SCAN", "program": "dft", "energy_above_hull_meV_per_atom": 0, "magnetic_order": "none"}, "notes_on_the_results": {"notes": ["The second strongest line, at 464 cm⁻¹, is 85% as strong as the strongest, so a small error could make them change places.", "The Born charges, as means over directions and each element's atoms, are 3.03 for Al, 3.30 for Si and −1.87 for O."]}, "run_times": {"this_property": ["r²SCAN DFPT Γ-point phonons, permittivity and Born charges with their ground state (32 atoms, 36 k-points): 2.6 min on one H100 GPU."]}}